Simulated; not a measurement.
{"formula": "Ti6BN3", "space_group": "P2_1/m", "property": "optical response and colour of a metal", "method": {"name": "r²SCAN", "program": "dft", "known_error": "In our tests on 21 metals, its reflectance near 633 nm missed the measured one by 4 percentage points in the median, but by 19 to 28 in copper, TiN and AuAl₂, and in an earlier test by 38 in VN."}, "notes": ["The spectrum is that of independent particles, without local fields or spin–orbit coupling. The free electrons' damping isn't calculated, but taken as 0.1 eV. The transitions between bands are smeared by 0.1 eV, and their lifetimes, which would smooth peaks and dips, are left out.", "A reflectance is a flat surface's at normal incidence, and the colour is that of its mirror reflection in daylight. They and ε are means over polarisations. The film is free-standing and has that mean ε, and the sunlight is AM1.5G. The sphere is far smaller than the wavelength, and a value for a range is a mean over photon energy.", "The lowest plasmon is taken as the first energy at which ε₁ rises through zero with an ε₂ under 2, or under 5 if that zero is sharp. The strongest peak of energy loss can lie far higher. Over 8 eV ε₁ often grazes zero, so the plasmon can be many eV wide, and another zero could have counted. Its energy hasn't been tested against measurement."], "structure": {"cell": {"a": 9.009, "b": 3.004, "c": 9.327, "beta": 115.51}, "sites": [["Ti", "2e", 0.0415, 0.25, 0.3988], ["Ti", "2e", 0.254, 0.25, 0.7703], ["Ti", "2e", 0.4174, 0.25, 0.5749], ["Ti", "2e", 0.437, 0.25, 0.1166], ["Ti", "2e", 0.7688, 0.25, 0.7272], ["Ti", "2e", 0.8923, 0.25, 0.0662], ["B", "2e", 0.7838, 0.25, 0.4326], ["N", "2e", 0.0242, 0.25, 0.773], ["N", "2e", 0.4089, 0.25, 0.3413], ["N", "2e", 0.6552, 0.25, 0.062]], "relaxed_in": "r²SCAN", "starting_structure": "a calculated one from the Alexandria database"}, "values": {"unscreened_plasma_energy_of_free_electrons_eV": 2.17, "least_unscreened_plasma_energy_over_polarisations_eV": 1.37, "polarisation_of_plasmon_and_onset": "in the direction in which the crystal conducts best", "lowest_plasmon_eV": 15.91, "interband_onset_eV": null, "reflectance_percent": {"450 nm": 48, "550 nm": 48, "633 nm": 50, "650 nm": 50}, "permittivity_at_633_nm": {"ε1": 2.5, "ε2": 18}, "interband_ε2": {"0.5 eV": 72, "0.75 eV": 43, "1 eV": 33, "1.25 eV": 27, "1.5 eV": 23, "2 eV": 18, "3 eV": 15, "5 eV": 8.7}, "colour_CIELAB": {"L*": 75, "a*": 1, "b*": 0, "C*": 1}, "sunlight_absorbed_by_an_opaque_piece_percent": 46, "daylight_through_a_10_nm_film_percent": 26, "width_of_hyperbolic_range_eV": 0.0, "absorption_of_a_small_sphere_in_water_um2_per_um3": {"400 to 700 nm": 14, "700 to 1350 nm": 5.5}, "mean_interband_ε2_from_800_to_2500_nm": 36}, "ground_state": {"method": "r²SCAN", "program": "dft", "energy_above_hull_meV_per_atom": 98, "magnetic_order": "none"}, "notes_on_the_results": {"notes": ["The free electrons' plasma energy is 2.17 eV (3.1 along b, 1.7 perpendicular to the bc plane and 1.4 along c). The plasmon is given for light polarised in the direction in which the crystal conducts best. That polarisation's ε₁ first rises through zero at 0.83 eV, but with an ε₂ of 35 that is too damped to count as a plasmon. The lowest zero that is sharp, or has little loss, is the plasmon at 15.91 eV.", "For light polarised in the direction in which the crystal conducts best, the ε₂ of the transitions between bands is already over 1 at 0.3 eV, the lowest energy that is looked at, so no onset is given. A clear window, in which it stays under 1 just above the plasmon, is looked for only where the plasmon lies under 5 eV.", "At 633 nm, depending on the polarisation, the reflectance runs from 45 to 52%, a contrast of 7 points.", "The absorption of a small sphere of it in water has no strong, clear peak between 0.5 and 5 eV, but rises to 49 μm² per μm³ by 5 eV. The sphere's plasmon needs ε₁ near −3.5 and a small ε₂.", "From 2.92 eV to 4.39 eV, ε₁ is negative for one polarisation and positive for another, and that is the widest of several such stretches. But to count as hyperbolic it has to be larger in size than ε₂ in both, and no such range is 0.05 eV wide. Within that stretch it comes nearest at 4.24 eV, where ε is −0.75 + 8.8i at 22° from c and 0.72 + 8.6i along b."]}, "run_times": {"this_property": ["r²SCAN single point with independent-particle optics (20 atoms, 270 k-points, 135-point k-mesh for the optics, 227 bands, k·p interpolation between the k-points): 69 s on 16 vCPUs (AMD EPYC)."]}}